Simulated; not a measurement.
{"formula": "Ca3Pd4Si4", "space_group": "Immm", "property": "optical response and colour of a metal", "method": {"name": "r²SCAN", "program": "dft", "known_error": "In our tests on 21 metals, its reflectance near 633 nm missed the measured one by 4 percentage points in the median, but by 19 to 28 in copper, TiN and AuAl₂, and in an earlier test by 38 in VN."}, "notes": ["The spectrum is that of independent particles, without local fields or spin–orbit coupling. The free electrons' damping isn't calculated, but taken as 0.1 eV. The transitions between bands are smeared by 0.1 eV, and their lifetimes, which would smooth peaks and dips, are left out.", "A reflectance is a flat surface's at normal incidence, and the colour is that of its mirror reflection in daylight. They and ε are means over polarisations. The film is free-standing and has that mean ε, and the sunlight is AM1.5G. The sphere is far smaller than the wavelength, and a value for a range is a mean over photon energy.", "The lowest plasmon is taken as the first energy at which ε₁ rises through zero with an ε₂ under 2, or under 5 if that zero is sharp. The strongest peak of energy loss can lie far higher. Over 8 eV ε₁ often grazes zero, so the plasmon can be many eV wide, and another zero could have counted. Its energy hasn't been tested against measurement."], "structure": {"cell": {"a": 4.171, "b": 4.238, "c": 24.012}, "sites": [["Ca", "2a", 0, 0, 0], ["Ca", "4j", 0.5, 0, 0.1448], ["Pd", "4i", 0, 0, 0.248], ["Pd", "4j", 0.5, 0, 0.4014], ["Si", "4i", 0, 0, 0.4519], ["Si", "4j", 0.5, 0, 0.3022]], "relaxed_in": "r²SCAN", "starting_structure": "a calculated one from the Alexandria database"}, "values": {"unscreened_plasma_energy_of_free_electrons_eV": 4.33, "least_unscreened_plasma_energy_over_polarisations_eV": 3.14, "polarisation_of_plasmon_and_onset": "along a", "lowest_plasmon_eV": 14.35, "interband_onset_eV": null, "reflectance_percent": {"450 nm": 52, "550 nm": 58, "633 nm": 56, "650 nm": 57}, "permittivity_at_633_nm": {"ε1": -7.5, "ε2": 9.9}, "interband_ε2": {"0.5 eV": 65, "0.75 eV": 47, "1 eV": 30, "1.25 eV": 26, "1.5 eV": 17, "2 eV": 9.4, "3 eV": 6.2, "5 eV": 5.9}, "plasmonic_quality_−ε1/ε2_at_633_nm": 0.76, "colour_CIELAB": {"L*": 80, "a*": -2, "b*": 5, "C*": 5}, "sunlight_absorbed_by_an_opaque_piece_percent": 37, "daylight_through_a_10_nm_film_percent": 44, "width_of_hyperbolic_range_eV": 0.0, "absorption_of_a_small_sphere_in_water_um2_per_um3": {"400 to 700 nm": 30, "700 to 1350 nm": 8.2}, "mean_interband_ε2_from_800_to_2500_nm": 36}, "ground_state": {"method": "r²SCAN", "program": "dft", "energy_above_hull_meV_per_atom": 18, "magnetic_order": "none"}, "notes_on_the_results": {"notes": ["The free electrons' plasma energy is 4.33 eV (5.1 along a, 4.5 along b and 3.1 along c). The plasmon is given for light polarised along a, where the crystal conducts best. That polarisation's ε₁ first rises through zero at 3.13 eV, but with an ε₂ of 5.2 that is too damped to count as a plasmon. The lowest zero that is sharp, or has little loss, is the plasmon at 14.35 eV.", "Up to 8 eV, the mean ε₂ of the transitions between bands has a local peak of 6.4 at 5.2 eV. For light polarised along a, the ε₂ of the transitions between bands is already over 1 at 0.3 eV, the lowest energy that is looked at, so no onset is given. A clear window, in which it stays under 1 just above the plasmon, is looked for only where the plasmon lies under 5 eV.", "At 633 nm, by axis, ε is −7.5 + 12i along a, 2.6 + 6.1i along b and −18 + 11i along c. Depending on the polarisation, it reflects 61% along a, 28% along b and 79% along c, a contrast of 51 points.", "Between 0.5 and 5 eV, a small sphere of it in water absorbs with its most prominent peak at 3.12 eV, where its cross-section for each volume is 64 μm² per μm³ and ε is −3.1 + 2.7i for the polarisation that absorbs most. The sphere's plasmon needs ε₁ near −3.5 and a small ε₂.", "From 5.28 eV to 8 eV, the highest that is looked at, ε₁ is negative for one polarisation and positive for another, and that is the widest of several such stretches. But to count as hyperbolic it has to be larger in size than ε₂ in both, and no such range is 0.05 eV wide. Within that stretch it comes nearest at 7.99 eV, where ε is 0.08 + 3.3i along a, 0.62 + 3.9i along b and −0.60 + 3.5i along c."]}, "run_times": {"this_property": ["r²SCAN single point with independent-particle optics (11 atoms, 288 k-points, 97 empty bands): 24 min on 4 vCPUs (AMD EPYC)."]}}